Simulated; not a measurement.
{"formula": "CrTiO4", "space_group": "P2_1/c", "property": "band gap", "method": {"name": "HSE06, without phonons or spin–orbit coupling", "program": "dft", "known_error": "In our tests on 44 magnetic insulators of 3d metals, HSE06 missed the measured gap, mostly an edge of absorption, by 0.7 eV on average, and was usually too wide."}, "notes": ["HSE06 can hold up moments and open a false gap in a compound that is really a metal, as many with one d electron or a mixed valence are.", "The remaining notes are on the crystal's structure and ground state.", "r²SCAN+U can choose the wrong magnetic order, or give one to a crystal that really has none."], "caution": "The crystal's structure or ground state is in some doubt; see the notes after the results.", "values": {"band_gap_eV": 1.09, "gap_type": "direct", "valence_top_at": "Γ", "conduction_bottom_at": "Γ", "least_direct_gap_eV": 1.09, "sizes_of_the_largest_moments_within_atomic_spheres_μB": {"Cr": 1.76}}, "structure": {"cell": {"a": 5.387, "b": 4.504, "c": 5.369, "beta": 113.5}, "sites": [["Cr", "2a", 0, 0, 0], ["Ti", "2d", 0.5, 0, 0.5], ["O", "4e", 0.1459, 0.2048, 0.3473], ["O", "4e", 0.3452, 0.6932, 0.649]], "relaxed_in": "r²SCAN+U (U = 1 eV on Cr and 1.4 eV on Ti)", "starting_structure": "a calculated one from the Alexandria database"}, "ground_state": {"method": "r²SCAN+U", "program": "dft", "energy_above_hull_meV_per_atom": 50, "band_gap_eV": 0.0, "magnetic_order": "ferromagnetic"}, "notes_on_the_results": {"notes": ["Both edges belong to the majority spin.", "The structure was relaxed as a metal's, since r²SCAN+U leaves it no gap.", "The remaining notes are on the crystal's structure and ground state.", "The crystal comes out as a metal with its U, which suits insulators: a U favours moments, and an order of charges or orbitals that would open a gap can be missed."]}, "run_times": {"this_property": ["HSE06 single point with band energies, 2 runs (12 atoms, 126 k-points, spin-polarised): 56 s (bands at 9 k-points) and 58 s (bands at 5 k-points) on 16 vCPUs (AMD EPYC)."]}}